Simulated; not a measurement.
{"formula": "Ba8AuP5", "space_group": "I-4", "property": "band gap", "method": {"name": "HSE06, without phonons or spin–orbit coupling, but for the values that name the coupling", "program": "dft", "known_error": "In our tests on 150 semiconductors to which it gave 1 to 4 eV, HSE06 missed the measured gap by 0.3 eV on average, and was up to about 1 eV too narrow in ionic ones."}, "notes": ["HSE06's band edges were sought on its k-mesh, at points where the ground state's bands lie at or near their edges, and where its own levels pointed to a narrower gap. So a place that symmetry doesn't fix is usually taken from those bands, and is only rough.", "The change that spin–orbit coupling makes to the gap is from HSE06 made self-consistent with it.", "In our tests on 16 gaps under 4 eV, HSE06 with the coupling was 0.2 eV narrower than measured on average, and it can be 1 eV narrower in an ionic crystal.", "Coordinates of k are in the reciprocal axes of the conventional cell."], "values": {"band_gap_eV": 1.5, "gap_type": "indirect", "valence_top_at": "Γ", "conduction_bottom_at": "zone-boundary point k = (0.5, 0.5, 0.5)", "least_direct_gap_eV": 1.57, "least_direct_gap_at": "near k = (0.5, 0.17, 0.5)", "band_gap_with_spin_orbit_eV": 1.3, "least_direct_gap_with_spin_orbit_eV": 1.41}, "structure": {"cell": {"a": 9.784, "c": 9.695}, "sites": [["Ba", "8g", 0.0666, 0.1879, 0.3138], ["Ba", "8g", 0.0791, 0.3327, 0.9425], ["Au", "2a", 0, 0, 0], ["P", "2c", 0, 0.5, 0.25], ["P", "8g", 0.1307, 0.2548, 0.6254]], "relaxed_in": "r²SCAN+rVV10", "starting_structure": "a calculated one from the Alexandria database"}, "ground_state": {"method": "r²SCAN+rVV10", "program": "dft", "energy_above_hull_meV_per_atom": 0, "band_gap_eV": 1.13, "band_gap_with_spin_orbit_eV": 0.93, "magnetic_order": "none"}, "run_times": {"this_property": ["HSE06 single point with band energies, 2 runs (14 atoms, bands at 3 k-points): 16 s (2×2×2 k-mesh) and 46 s (32 k-points) on 16 vCPUs (AMD EPYC).", "HSE06+SOC single point with band energies (14 atoms, 2×2×2 k-mesh, bands at 3 k-points): 2.1 min on 16 vCPUs (AMD EPYC).", "Together these used 50 vCPU-minutes."]}}